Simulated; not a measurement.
{"formula": "Ir4ZnAl3", "space_group": "Pmmm", "property": "optical response and colour of a metal", "method": {"name": "r²SCAN", "program": "dft", "known_error": "In our tests on 21 metals, its reflectance near 633 nm missed the measured one by 4 percentage points in the median, but by 19 to 28 in copper, TiN and AuAl₂, and in an earlier test by 38 in VN."}, "notes": ["The spectrum is that of independent particles, without local fields or spin–orbit coupling. The free electrons' damping isn't calculated, but taken as 0.1 eV. The transitions between bands are smeared by 0.1 eV, and their lifetimes, which would smooth peaks and dips, are left out.", "A reflectance is a flat surface's at normal incidence, and the colour is that of its mirror reflection in daylight. They and ε are means over polarisations. The film is free-standing and has that mean ε, and the sunlight is AM1.5G. The sphere is far smaller than the wavelength, and a value for a range is a mean over photon energy.", "The lowest plasmon is taken as the first energy at which ε₁ rises through zero with an ε₂ under 2, or under 5 if that zero is sharp. The strongest peak of energy loss can lie far higher. Over 8 eV ε₁ often grazes zero, so the plasmon can be many eV wide, and another zero could have counted. Its energy hasn't been tested against measurement."], "values": {"unscreened_plasma_energy_of_free_electrons_eV": 5.54, "least_unscreened_plasma_energy_over_polarisations_eV": 5.34, "polarisation_of_plasmon_and_onset": "none, as they are those of the mean ε", "lowest_plasmon_eV": 23.91, "interband_onset_eV": null, "reflectance_percent": {"450 nm": 42, "550 nm": 44, "633 nm": 46, "650 nm": 46}, "permittivity_at_633_nm": {"ε1": 2.3, "ε2": 15}, "interband_ε2": {"0.5 eV": 26, "0.75 eV": 19, "1 eV": 13, "1.25 eV": 13, "1.5 eV": 16, "2 eV": 14, "3 eV": 12, "5 eV": 7.5}, "colour_CIELAB": {"L*": 73, "a*": 1, "b*": 3, "C*": 3}, "sunlight_absorbed_by_an_opaque_piece_percent": 46, "daylight_through_a_10_nm_film_percent": 32, "width_of_hyperbolic_range_eV": 0.0, "absorption_of_a_small_sphere_in_water_um2_per_um3": {"400 to 700 nm": 16, "700 to 1350 nm": 8.3}, "mean_interband_ε2_from_800_to_2500_nm": 16}, "structure": {"cell": {"a": 2.989, "b": 4.239, "c": 8.468}, "sites": [["Ir", "1a", 0, 0, 0], ["Ir", "1c", 0, 0, 0.5], ["Ir", "2r", 0, 0.5, 0.2554], ["Zn", "1f", 0.5, 0.5, 0], ["Al", "1h", 0.5, 0.5, 0.5], ["Al", "2s", 0.5, 0, 0.2473]], "relaxed_in": "r²SCAN", "starting_structure": "a calculated one from the Alexandria database"}, "ground_state": {"method": "r²SCAN", "program": "dft", "energy_above_hull_meV_per_atom": 7, "magnetic_order": "none"}, "notes_on_the_results": {"notes": ["The free electrons' plasma energy is 5.54 eV (5.7 along a, 5.5 along b and 5.3 along c). The mean ε₁ first rises through zero at 1.45 eV, but with an ε₂ of 16 that is too damped to count as a plasmon. The lowest zero that is sharp, or has little loss, is the plasmon at 23.91 eV.", "Up to 8 eV, the mean ε₂ of the transitions between bands has a local peak of 9.9 at 7.3 eV. It is already over 1 at 0.3 eV, the lowest energy that is looked at, so no onset is given. A clear window, in which it stays under 1 just above the plasmon, is looked for only where the plasmon lies under 5 eV.", "At 633 nm, depending on the polarisation, it reflects 43% along a, 48% along b and 47% along c, a contrast of 5 points.", "The absorption of a small sphere of it in water has no strong, clear peak between 0.5 and 5 eV, but rises to 57 μm² per μm³ by 5 eV. The sphere's plasmon needs ε₁ near −3.5 and a small ε₂.", "From 1.36 eV to 1.68 eV, ε₁ is negative for one polarisation and positive for another, and that is the widest of several such stretches. But to count as hyperbolic it has to be larger in size than ε₂ in both, and no such range is 0.05 eV wide. Within that stretch it comes nearest at 1.60 eV, where ε is −1.1 + 14i along a, 1.3 + 17i along b and 0.89 + 17i along c.", "The remaining notes are on the crystal's structure and ground state.", "The crystal lies 7 meV per atom above another structure of this formula, one built by analogy with a form of Sc₄ZnAl₃, in space group R-3m."]}, "run_times": {"this_property": ["r²SCAN single point with independent-particle optics (8 atoms, 560 k-points, 280-point k-mesh for the optics, 100 bands, k·p interpolation between the k-points): 89 s on 4 vCPUs (AMD EPYC)."]}}